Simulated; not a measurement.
{"formula": "Sc4Al3", "space_group": "P6/mmm", "property": "magnetic ground state among collinear orders", "method": {"name": "r²SCAN", "program": "dft", "known_error": "On metals with no moment on V to Ni or in an f shell in our tests, it told rightly whether a magnet has a net moment or is an antiferromagnet in 4 of 7, gave moments to 7 of 18 that have no magnetic order, and made weak magnets' moments several times too large. Its competing phases and elements may have used any of our builds. Put on one zero, their energies agreed within 0.13 meV per atom in nine of ten, but about one magnetic run in fifty ended in another state."}, "notes": ["The moments are spins alone, and a site's is that within a sphere whose radius is about 0.4 of its atom's shortest bond.", "A label such as Sc1 counts that element's sites, in the structure's order."], "caution": "Some of these results are doubtful; see the notes after them.", "values": {"magnetic_order": "ferromagnetic", "kind_of_order_is_decided_in_this_method": false, "net_moment_μB_per_formula_unit": 0.68, "magnetisation_T": 0.056, "site_moments_μB": {"Sc1": 0.07, "Sc2": 0.1}, "spin_polarisation_at_fermi_level_percent": -12, "list_of_orders": [{"order": "parallel spins", "energy_meV_per_magnetic_atom": 0}, {"order": "no moments", "energy_meV_per_magnetic_atom": 1.3}]}, "structure": {"cell": {"a": 5.47, "c": 5.462}, "sites": [["Sc", "2c", "1/3", "2/3", 0], ["Sc", "2e", 0, 0, 0.2572], ["Al", "3g", 0.5, 0, 0.5]], "relaxed_in": "r²SCAN", "starting_structure": "a calculated one from the Alexandria database"}, "ground_state": {"method": "r²SCAN", "program": "dft", "energy_above_hull_meV_per_atom": 92}, "notes_on_the_results": {"notes": ["By their coarse meshes of k-points, the list's energies can be several meV off.", "The polarisation is averaged over about 0.1 eV, and is negative since it favours the minority spin.", "The magnetic order is undecided, since the lowest states are too close to rank with confidence. One of them has no moments, and the values are for another. DFT often gives a metal weak moments that the real one lacks, so this one's may not be real.", "This is the lowest state found from seven collinear starts. The list's distances and energies, per Sc, are from rougher runs with fewer k-points, on the structure relaxed from parallel spins. With the full k-points, and relaxed only where that promised a gain, the best other state lies 0.8 meV per Sc higher."]}}